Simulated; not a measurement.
{"material": "amorphous Si₉₁Ge₉ oxide", "family": "silicate glasses and oxynitrides", "design": {"base": "Si", "second": "Ge", "second_percent": 9, "third": null, "third_percent": 0, "fourth": null, "fourth_percent": 0, "nitrogen": 0}, "nominal_atomic_percent": {"Ge": 3.0, "O": 66.67, "Si": 30.33}, "method": "One cell of this glass, which learned potentials quenched from the melt and DFT then relaxed. One cell's values scatter about the glass's. Springs kept the hot anions from pairing. So fast a quench leaves more disorder than a real glass has, and the composition may really crystallise or unmix. VASP then calculated the cells in r²SCAN+rVV10 at one k-point, without spin. A cell counts as relaxed if no force is over 0.15 eV/Å. A learned potential proposes how the ions follow a strain or a field, and directions in which it slides are pinned. That can leave one cell's modulus a fifth too high. The moduli are Voigt's averages, an upper bound. Neighbours are counted within 1.32 times the cation's usual distance to its three nearest anions, and their means are over the cations. The mean bond length averages each kind of bond's median. The formation energy is from the elements' crystals and molecules, whose runs had their own cutoff and k-meshes, with no correction. The electrons' responses are plain r²SCAN's. The spectrum is of independent electrons on a finer mesh, with the empty bands raised by HSE06's shift. Tauc's line is fitted where α is 30,000 to 100,000 per cm, and no gap is given where it ends well below the cells' lowest transitions. The index is at 633 nm, from ε∞ in a finite field, with that spectrum's dispersion.", "check_against_measurements": {"summary": "Against measurements on dense films and bulk glasses of oxides and oxynitrides, this method's mean error, and its root-mean-square error in a change, were: density 1% low and 5% (45 cases); Young's modulus 18% low and 21% (29 cases); index 1% high and 3% (34 cases); dielectric constant κ 3% low and 37% (76 cases); Tauc gap 13% low and 23% (31 cases, and 1 with no value). Over amorphous materials of all sorts, they were 1% high and 2% for 50 bond lengths, and 1% high and 13% for 53 coordination numbers. No formation energy or thermal conductivity was compared.", "properties": {"density": {"bar": "met", "least_change_taken_as_resolved": "12%"}, "Young's modulus": {"bar": "missed, with an error in a change of 21% (23% among films), against a bar of 11% and 64% for predicting no change", "least_change_taken_as_resolved": "26%"}, "refractive index": {"bar": "missed, with an error in a change of 4.1% among films, against a bar of 3.5% and 19% for predicting no change", "least_change_taken_as_resolved": "7%"}, "dielectric constant κ": {"bar": "missed, with an error in a change of 37% (45% among films), against a bar of 15% and 90% for predicting no change", "least_change_taken_as_resolved": "45%"}, "Tauc gap": {"bar": "missed, with an error in a change of 23%, against a bar of 9% and 39% for predicting no change", "least_change_taken_as_resolved": "26%"}, "mean bond length": {"bar": "missed, with an error in a change of 2.7% among films, against a bar of 2% and 22% for predicting no change", "least_change_taken_as_resolved": "4%"}, "mean coordination number": {"bar": "missed, with an error in a change of 13% (15% among films), against a bar of 10% and 69% for predicting no change", "least_change_taken_as_resolved": "17%"}}}, "atoms_in_the_cell": {"Ge": 3, "O": 66, "Si": 30}, "density_g_per_cm3": 2.439, "youngs_modulus_gpa": 70.371, "mean_coordination": 4.0, "mean_bond_length_angstrom": 1.633, "formation_energy_ev_per_atom": -2.856, "static_dielectric_constant": 3.944, "refractive_index": 1.49, "tauc_gap_ev": 6.807, "bulk_modulus_gpa": 36.559, "shear_modulus_gpa": 29.839, "electronic_dielectric_constant": 2.196, "hse06_gap_between_levels_at_gamma_ev": 6.837, "failures": [], "structure_from_the_learned_potential": {"cubic_cell_side_angstrom": 11.336, "positions_angstrom": {"Ge": [[10.786, 3.297, 0.367], [7.848, 6.773, 4.246], [3.823, 2.695, 10.964]], "O": [[2.799, 2.062, 9.692], [11.079, 0.49, 3.362], [3.839, 6.233, 4.442], [10.186, 2.218, 1.589], [0.404, 11.154, 9.778], [8.533, 8.174, 9.789], [3.08, 2.307, 1.168], [2.894, 4.526, 2.538], [0.646, 1.791, 8.127], [9.783, 2.884, 4.064], [8.868, 6.897, 5.643], [2.055, 3.967, 7.946], [0.405, 6.765, 0.039], [4.461, 3.66, 4.424], [9.599, 0.662, 8.664], [6.191, 7.147, 4.627], [5.522, 2.273, 10.997], [8.182, 5.146, 3.64], [7.115, 2.901, 4.478], [2.076, 6.373, 6.733], [7.557, 0.025, 7.273], [2.045, 7.886, 2.522], [9.234, 7.251, 0.769], [11.057, 5.351, 6.191], [10.673, 2.368, 10.269], [2.982, 1.591, 7.077], [7.186, 0.491, 9.838], [1.015, 2.683, 2.991], [4.993, 11.162, 11.332], [0.717, 7.149, 4.603], [5.953, 10.166, 2.248], [10.352, 9.486, 11.184], [3.147, 7.076, 10.951], [9.488, 6.437, 8.006], [8.45, 10.719, 3.0], [3.98, 5.645, 8.377], [1.084, 3.861, 0.653], [4.281, 8.647, 9.051], [8.744, 4.347, 6.093], [1.88, 4.65, 4.862], [10.169, 9.925, 4.799], [11.104, 8.976, 2.73], [1.48, 6.262, 9.179], [10.917, 8.638, 8.78], [6.413, 9.042, 7.616], [7.892, 9.54, 0.657], [3.349, 10.106, 1.873], [4.4, 10.675, 7.244], [5.908, 3.723, 6.598], [7.251, 0.736, 1.048], [11.062, 6.301, 2.403], [5.163, 1.393, 5.599], [5.292, 1.758, 8.184], [9.907, 4.797, 0.399], [7.547, 9.737, 5.273], [5.026, 8.643, 0.339], [8.939, 9.035, 7.336], [5.55, 6.56, 10.205], [4.053, 8.778, 3.989], [4.376, 8.075, 6.411], [1.654, 10.1, 3.976], [6.096, 4.236, 9.117], [8.464, 8.159, 3.383], [7.767, 2.485, 8.182], [1.513, 8.855, 10.335], [3.972, 4.414, 10.704]], "Si": [[0.536, 7.552, 3.038], [4.807, 9.117, 7.584], [2.147, 2.378, 8.223], [4.509, 7.789, 10.43], [4.467, 0.946, 7.017], [4.911, 5.194, 9.629], [3.311, 4.757, 4.089], [4.784, 10.017, 1.131], [8.984, 8.617, 11.285], [4.644, 7.561, 4.889], [7.433, 10.626, 1.764], [10.478, 6.241, 0.878], [9.451, 8.015, 8.461], [2.774, 9.228, 3.114], [6.248, 0.842, 11.106], [1.092, 5.891, 5.557], [7.617, 9.8, 6.88], [2.02, 3.335, 1.877], [1.629, 7.232, 10.457], [8.49, 3.788, 4.56], [2.399, 5.544, 8.074], [5.657, 2.906, 5.215], [9.53, 5.723, 6.531], [10.829, 2.069, 3.072], [0.116, 9.582, 9.999], [8.025, 0.924, 8.523], [8.697, 9.595, 4.151], [11.009, 1.163, 9.244], [6.268, 3.072, 8.032], [0.032, 10.272, 3.726]]}}, "structure_relaxed_by_dft": {"cubic_cell_side_angstrom": 11.295, "positions_angstrom": {"Ge": [[10.734, 3.274, 0.35], [7.829, 6.75, 4.219], [3.803, 2.686, 10.902]], "O": [[2.771, 2.034, 9.644], [11.045, 0.479, 3.361], [3.829, 6.197, 4.433], [10.15, 2.184, 1.572], [0.42, 11.126, 9.751], [8.492, 8.168, 9.763], [3.079, 2.293, 1.156], [2.877, 4.531, 2.502], [0.63, 1.792, 8.067], [9.755, 2.875, 4.045], [8.865, 6.878, 5.606], [2.076, 3.959, 7.907], [0.385, 6.741, 0.043], [4.435, 3.617, 4.375], [9.565, 0.623, 8.612], [6.18, 7.111, 4.64], [5.51, 2.294, 10.938], [8.159, 5.124, 3.606], [7.091, 2.871, 4.439], [2.068, 6.36, 6.705], [7.503, 0.015, 7.234], [2.036, 7.842, 2.504], [9.181, 7.232, 0.778], [11.017, 5.309, 6.188], [10.605, 2.362, 10.201], [2.969, 1.578, 7.027], [7.167, 0.489, 9.801], [1.012, 2.68, 2.965], [4.973, 11.147, 0.001], [0.705, 7.118, 4.592], [5.924, 10.178, 2.266], [10.314, 9.468, 11.162], [3.145, 7.041, 10.958], [9.436, 6.41, 7.989], [8.429, 10.708, 3.008], [3.992, 5.664, 8.332], [1.082, 3.838, 0.615], [4.254, 8.608, 9.045], [8.69, 4.332, 6.066], [1.87, 4.616, 4.841], [10.135, 9.872, 4.799], [11.058, 8.941, 2.712], [1.496, 6.247, 9.16], [10.886, 8.604, 8.772], [6.391, 8.976, 7.604], [7.848, 9.535, 0.666], [3.318, 10.079, 1.864], [4.387, 10.624, 7.239], [5.874, 3.705, 6.55], [7.23, 0.777, 1.056], [11.01, 6.257, 2.403], [5.154, 1.359, 5.566], [5.269, 1.755, 8.153], [9.852, 4.771, 0.4], [7.503, 9.675, 5.25], [5.024, 8.627, 0.368], [8.918, 9.007, 7.31], [5.55, 6.541, 10.198], [4.055, 8.734, 3.963], [4.344, 8.041, 6.398], [1.653, 10.038, 3.984], [6.085, 4.231, 9.068], [8.43, 8.138, 3.348], [7.749, 2.474, 8.134], [1.524, 8.829, 10.334], [3.935, 4.405, 10.629]], "Si": [[0.526, 7.514, 3.027], [4.785, 9.066, 7.577], [2.136, 2.368, 8.171], [4.501, 7.762, 10.429], [4.453, 0.93, 6.986], [4.908, 5.19, 9.589], [3.296, 4.731, 4.058], [4.763, 10.008, 1.143], [8.94, 8.605, 11.262], [4.631, 7.524, 4.881], [7.408, 10.627, 1.775], [10.417, 6.213, 0.881], [9.418, 7.989, 8.442], [2.767, 9.183, 3.102], [6.233, 0.864, 11.064], [1.084, 5.858, 5.538], [7.582, 9.745, 6.856], [2.014, 3.325, 1.851], [1.632, 7.204, 10.449], [8.458, 3.769, 4.529], [2.41, 5.537, 8.045], [5.633, 2.875, 5.17], [9.492, 5.697, 6.514], [10.792, 2.052, 3.059], [0.129, 9.556, 9.985], [7.995, 0.911, 8.477], [8.664, 9.56, 4.138], [10.965, 1.155, 9.189], [6.251, 3.066, 7.986], [0.037, 10.224, 3.724]]}}, "run_times": ["melt and quench on the learned potential PET-MAD-S 1.6, 4 runs (99 atoms): 3,213 to 8,505 s each on 4 vCPUs (AMD EPYC, Intel Xeon).", "r²SCAN+rVV10 relaxation in VASP, 6 runs (99 atoms): 401 to 1,337 s each on 16 vCPUs (AMD EPYC, Intel Xeon).", "r²SCAN response to a field in VASP, 4 runs (99 atoms): 747 to 1,928 s each on 16 vCPUs (AMD EPYC, Intel Xeon).", "r²SCAN response to a field in VASP (again, by damped steps, as the Born charges had missed their sum rule), 2 runs (99 atoms): 2,657 to 3,435 s each on 16 vCPUs (AMD EPYC).", "r²SCAN+rVV10 force constants in VASP, 4 runs (99 atoms): 870 to 1,631 s each on 16 vCPUs (AMD EPYC, Intel Xeon).", "r²SCAN+rVV10 elastic constants in VASP, 6 runs (99 atoms): 1,456 to 2,350 s each on 16 vCPUs (AMD EPYC, Intel Xeon).", "HSE06 levels in VASP, 4 runs (99 atoms): 140 to 197 s each on 16 vCPUs (AMD EPYC, Intel Xeon).", "r²SCAN optical spectrum in VASP, 4 runs (99 atoms): 503 to 664 s each on 16 vCPUs (AMD EPYC, Intel Xeon).", "melt and quench on the learned potential PET-MAD-S 1.6 (with VASP's single points, to correct its pressure), 2 runs (99 atoms): 4,852 to 5,868 s each on 4 vCPUs (AMD EPYC)."]}